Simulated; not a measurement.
{"formula": "Gd3NbO7", "space_group": "Pnma", "property": "band gap", "method": {"name": "HSE06, without phonons or spin–orbit coupling", "program": "dft", "known_error": "In our tests on 35 oxides of early transition metals to which it gave over 4 eV, HSE06's gap was always wider than the measured one, mostly an edge of absorption, by 1.0 eV on average."}, "notes": ["HSE06 with spin–orbit coupling isn't set up here for magnets.", "The remaining notes are on the crystal's structure and ground state.", "r²SCAN can choose the wrong magnetic order, or give one to a crystal that really has none."], "caution": "The crystal's structure or ground state is in some doubt; see the notes after the results.", "structure": {"cell": {"a": 7.479, "b": 10.679, "c": 7.543}, "sites": [["Gd", "4c", 0.0138, 0.25, 0.2066], ["Gd", "8d", 0.2495, 0.5227, 0.0399], ["Nb", "4c", 0.0037, 0.25, 0.7471], ["O", "4c", 0.2479, 0.25, 0.6652], ["O", "8d", 0.0376, 0.126, 0.9521], ["O", "8d", 0.0431, 0.6121, 0.4087], ["O", "8d", 0.2428, 0.6169, 0.7706]], "relaxed_in": "r²SCAN", "starting_structure": "a calculated one from the Materials Project"}, "values": {"band_gap_eV": 4.39, "gap_type": "direct", "valence_top_at": "Γ", "conduction_bottom_at": "Γ", "least_direct_gap_eV": 4.39, "band_gap_with_spin_orbit_eV": null}, "ground_state": {"method": "r²SCAN", "program": "dft", "energy_above_hull_meV_per_atom": 6, "band_gap_eV": 3.24, "magnetic_order": "antiferromagnetic", "kind_of_order_is_decided_in_this_method": false}, "notes_on_the_results": {"notes": ["The remaining notes are on the crystal's structure and ground state.", "The crystal lies 6 meV per atom above another structure of this formula, one from the Materials Project in space group C222_1.", "The magnetic order is undecided, since the lowest states are too close to rank with confidence.", "The gap depends on the order: in r²SCAN and on the same k-points, another state, with a net moment of 7.0 μB per formula unit, has a gap that is 0.12 eV narrower."]}, "run_times": {"this_property": ["HSE06 single point with band energies (44 atoms, 8 k-points, bands at 4 k-points, spin-polarised): 64 s on 32 vCPUs (AMD EPYC)."]}}